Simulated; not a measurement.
{"formula": "BaCN2", "space_group": "R-3m", "property": "infrared spectrum", "method": {"name": "r²SCAN, from the harmonic vibrations at Γ and the Born charges", "program": "dft", "known_error": "In our tests of r²SCAN on 200 measured infrared and Raman lines of 41 crystals, half of the frequencies were within 1.6% and nine in ten within 7%, soft ones worst, but no intensity was compared with a measurement."}, "notes": ["By symmetry, the optical modes are A1g + Eg, seen in Raman spectra alone; and 2A2u + 2Eu, seen in infrared spectra alone.", "Only a few kinds of bond are examined in naming a mode's motion, so it may also stretch others.", "The lines are at their harmonic, transverse frequencies. Stability away from Γ wasn't calculated. Intensities are areas, averaged over directions and for a mole of the formula as it's written. A relative one has the largest as 100, and is null where symmetry forbids the line. Brackets give the direction of the field that is absorbed. Only the main shares of the kinetic energy are given.", "The remaining notes are on the crystal's structure and ground state.", "The gap in r²SCAN is typically 20 to 30% too narrow, by our tests."], "structure": {"cell": {"a": 4.304, "c": 15.31}, "sites": [["Ba", "3a", 0, 0, 0], ["C", "3b", 0, 0, 0.5], ["N", "6c", 0, 0, 0.4195]], "relaxed_in": "r²SCAN", "starting_structure": "a calculated one from the Materials Project"}, "values": {"infrared_active_lines": 4, "strongest_line_cm-1": 2002, "its_intensity_km_per_mol": 3940, "total_intensity_km_per_mol": 4706, "highest_polar_longitudinal_frequency_cm-1": 2149, "lines": [{"frequency_cm-1": 160, "symmetry": "A2u (∥ c)", "relative_intensity": 6, "raman_active": false, "kinetic_energy": "N 56%, Ba 23%, C 22%", "motion": "shifts CN₂ groups"}, {"frequency_cm-1": 165, "symmetry": "Eu (⊥ c)", "relative_intensity": 12, "raman_active": false, "kinetic_energy": "N 53%, C 25%, Ba 23%", "motion": "shifts CN₂ groups"}, {"frequency_cm-1": 205, "symmetry": "Eg", "relative_intensity": null, "raman_active": true, "kinetic_energy": "N 100%", "motion": "turns CN₂ groups"}, {"frequency_cm-1": 657, "symmetry": "Eu (⊥ c)", "relative_intensity": 1, "raman_active": false, "kinetic_energy": "C 69%, N 31%", "motion": "bends CN₂ groups"}, {"frequency_cm-1": 1289, "symmetry": "A1g", "relative_intensity": null, "raman_active": true, "kinetic_energy": "N 100%", "motion": "stretches C–N symmetrically"}, {"frequency_cm-1": 2002, "symmetry": "A2u (∥ c)", "relative_intensity": 100, "raman_active": false, "kinetic_energy": "C 72%, N 28%", "motion": "stretches C–N antisymmetrically"}]}, "ground_state": {"method": "r²SCAN", "program": "dft", "energy_above_hull_meV_per_atom": 10, "magnetic_order": "none"}, "notes_on_the_results": {"notes": ["The Born charges, as means over directions and each element's atoms, are 2.68 for Ba, 1.46 for C and −2.07 for N. A line's dipole needn't follow from the mean Born charges, since their principal values run from −0.35 to 5.07 for C and from −3.85 to −1.18 for N.", "The remaining notes are on the crystal's structure and ground state.", "The crystal lies 10 meV per atom above another structure of this formula, one from our own calculations in space group I4/mcm."]}, "run_times": {"this_property": ["r²SCAN DFPT Γ-point phonons, permittivity and Born charges with their ground state (4 atoms, 128 k-points, further k-points of its own for the field's response): 18 s on 4 vCPUs (Intel Xeon)."]}}